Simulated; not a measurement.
{"formula": "LaZn13", "space_group": "Fm-3c", "property": "orbital make-up of the electronic states", "method": {"name": "r²SCAN, with Löwdin's projections of the states", "program": "our DFT code", "known_error": "In our tests on 61 crystals, our DFT code and VASP agreed within 0.05 eV on a centre and 1 point on a share nine times in ten, but another choice of orbitals often changes a share by 10 to 60% of itself, and typically moves a centre by 0.1 eV, or by 0.3 for an early metal's d and 0.7 for a metal's p."}, "notes": ["Our DFT code projects the states on free atoms' orbitals, made orthogonal by Löwdin's method, and our own script averages over energy, so counts and shares are approximate.", "A shell's centre is the mean energy of the middle 80% of its filled states, over all its element's atoms, and its marks are the means around their 10% and 90% points. Its count includes its share of the bonds, so a formally empty shell has one too.", "In our tests against measurement (in arXiv:1505.05245 and arXiv:2007.11150), r²SCAN put the d states of Zn and Cd 1.6 to 3.2 eV too high.", "Energies are from the Fermi level, and states are counted down to −12 eV, or −17 for La 5d and Zn 3d. A shell may have gaps between its marks, so its centre is a mean and needn't be a level. Weight in a distant band can pull a mark far out, and the centre too.", "Densities of states are of both spins, and are converged to about 5%, except beside narrow peaks and in dips. Those at the Fermi level are averaged over about 0.1 eV, so beside a steep edge they take in its tail.", "The d shell of La is wide enough to take in part of the neighbours' states, so its weight in the filled states and at the Fermi level can be too high.", "The f shell of La is empty in the free atom, so its count is mixed in from other states, and its weight in the filled states and at the Fermi level depends much on the projection."], "caution": "Some of these results are doubtful; see the notes after them.", "values": {"filled_shells": {"La 5d": {"electrons_per_atom": 3.1, "centre_eV": -2.42, "lower_mark_eV": -6.8, "upper_mark_eV": -0.4}, "La 4f": {"electrons_per_atom": 0.2, "centre_eV": -1.84, "lower_mark_eV": -5.5, "upper_mark_eV": -0.2}, "Zn 3d": {"electrons_per_atom": 10.0, "centre_eV": -8.08, "lower_mark_eV": -8.9, "upper_mark_eV": -7.5}}, "states_at_the_fermi_level_per_eV_per_atom": 0.25, "mean_states_per_eV_per_atom_in_ranges_from_the_fermi_level": {"−1.5 to 0 eV": 0.24, "−0.3 to 0 eV": 0.23, "0 to 0.3 eV": 0.24, "0 to 1.5 eV": 0.39}, "shares_at_the_fermi_level_percent": {"La 5d": 26, "La 4f": 3, "Zn 3d": 3, "the rest": 68}, "states_at_the_fermi_level_per_eV_per_atom_of_its_element": {"La 5d": 0.91, "La 4f": 0.12, "Zn 3d": 0.007}}, "structure": {"cell": {"a": 12.05}, "sites": [["La", "8a", 0.25, 0.25, 0.25], ["Zn", "8b", 0, 0, 0], ["Zn", "96i", 0, 0.1206, 0.1785]], "relaxed_in": "r²SCAN", "starting_structure": "a calculated one from the Materials Project"}, "ground_state": {"method": "r²SCAN", "program": "our DFT code", "energy_above_hull_meV_per_atom": 0, "magnetic_order": "none"}, "notes_on_the_results": {"notes": ["Within 1.5 eV of the Fermi level the density of states, per eV and atom and averaged over about 0.1 eV, is highest (1.10) at the upper end of that range. Within 1.5 eV of the Fermi level it is lowest (0.088) at −0.55 eV.", "The rest of the states lies in shells that aren't named, such as most elements' outer s, or in no orbital, as between the atoms. At the Fermi level it is so large that the named shells are a poor description. Most metals' empty p shells aren't projected on, so their neighbours' counts and shares take in part of that weight."]}, "run_times": {"this_property": ["Our DFT code, r²SCAN single point with density of states (28 atoms, 5×5×5 k-mesh, 10×10×10 k-mesh for the density of states): 36 s on 16 vCPUs (AMD EPYC)."]}}